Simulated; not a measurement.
{"formula": "CuPdS6", "space_group": "P-1", "property": "Bader charges", "method": {"name": "r²SCAN+rVV10, with Bader's analysis of the density", "program": "our DFT code", "known_error": "In our tests on over 100 crystals, our DFT code's and VASP's mean charges of an element differed by 0.01 e in the median, and by about 0.3 e at most, in perchlorates, where our DFT code's match a calculation with all the electrons."}, "notes": ["Sites are numbered by element in the order of the structure's list, and are given only where an element's atoms differ by 0.05 e or more.", "A Bader charge is not an oxidation state: in a salt it's usually smaller, and in an alloy it also counts how the atoms share the space.", "Our own script averages the atoms' charges, and gives any maximum of the density on a bond between two like atoms of a non-metal or metalloid to those atoms.", "Electrons between the atoms, as in an electride, count as an atom's unless the density has a maximum there."], "caution": "The crystal's structure or ground state is in some doubt; see the notes after the results.", "structure": {"cell": {"a": 5.402, "b": 5.404, "c": 6.103, "alpha": 108.88, "beta": 108.96, "gamma": 94.55}, "sites": [["Cu", "1a", 0, 0, 0], ["Pd", "1e", 0.5, 0.5, 0], ["S", "2i", 0.0602, 0.5622, 0.8799], ["S", "2i", 0.3235, 0.0669, 0.6952], ["S", "2i", 0.4244, 0.1771, 0.3001]], "relaxed_in": "r²SCAN+rVV10", "starting_structure": "a calculated one from the Alexandria database"}, "values": {"mean_charges_e": {"Cu": 0.67, "Pd": 0.42, "S": -0.18}, "charges_of_unlike_sites_e": {"S1": -0.23, "S2": -0.14, "S3": -0.17}, "mean_basin_volumes_Å3": {"Cu": 12.2, "Pd": 16.6, "S": 21.2}}, "ground_state": {"method": "r²SCAN+rVV10", "program": "our DFT code", "energy_above_hull_meV_per_atom": 83, "magnetic_order": "antiferromagnetic", "kind_of_order_is_decided_in_this_method": false}, "notes_on_the_results": {"notes": ["The remaining notes are on the crystal's structure and ground state.", "The magnetic order is undecided, since the lowest states are too close to rank with confidence. Only some starts reach its moments, and DFT often gives such a metal moments that the real one lacks, so this one's may not be real."]}, "run_times": {"this_property": ["Our DFT code, r²SCAN+rVV10 single point with Bader charges (16 atoms, 320 k-points, spin-polarised): 2.1 min on 16 vCPUs (Intel Xeon)."]}}